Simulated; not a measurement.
{"formula": "Y2Mo3Ge4", "space_group": "P2_1/c", "property": "electric field gradients and quadrupole couplings", "method": {"name": "r²SCAN", "program": "dft", "known_error": "In our tests on 74 crystals, 83 quadrupole couplings of various elements lay typically 10% from the measured ones, and within 25% four times in five, though small ones can be far off."}, "notes": ["The gradients are for atoms at rest. Vzz is the tensor's principal value of largest size. A coupling is the size of eQVzz/h, for the isotope's tabulated quadrupole moment Q (Stone, IAEA, INDC(NDS)-0833, 2021). A site's number counts its element's sites in the structure's order."], "caution": "Some of these results are doubtful; see the notes after them.", "values": {"sites": {"Y": {"Vzz_1e21_V_per_m2": 2.37, "asymmetry": 0.72}, "Mo1": {"Vzz_1e21_V_per_m2": 1.96, "asymmetry": 0.16, "isotope": "95Mo", "quadrupole_coupling_size_MHz": 1.04, "highest_NQR_line_MHz": 0.311}, "Mo2": {"Vzz_1e21_V_per_m2": 4.06, "asymmetry": 0.32, "isotope": "95Mo", "quadrupole_coupling_size_MHz": 2.16, "highest_NQR_line_MHz": 0.636}, "Ge1": {"Vzz_1e21_V_per_m2": 6.74, "asymmetry": 0.45, "Vzz_axis": "towards a neighbouring Ge", "isotope": "73Ge", "quadrupole_coupling_size_MHz": 31.9, "highest_NQR_line_MHz": 5.24}, "Ge2": {"Vzz_1e21_V_per_m2": 6.81, "asymmetry": 0.67, "Vzz_axis": "at 55° to its shortest bond (to Mo)", "isotope": "73Ge", "quadrupole_coupling_size_MHz": 32.3, "highest_NQR_line_MHz": 5.18}}}, "structure": {"cell": {"a": 6.967, "b": 7.035, "c": 6.886, "beta": 109.26}, "sites": [["Y", "4e", 0.3087, 0.1723, 0.4423], ["Mo", "2a", 0, 0, 0], ["Mo", "4e", 0.2503, 0.6578, 0.2525], ["Ge", "4e", 0.0056, 0.6364, 0.8687], ["Ge", "4e", 0.408, 0.5475, 0.6406]], "relaxed_in": "r²SCAN", "starting_structure": "a calculated one from the Alexandria database"}, "ground_state": {"method": "r²SCAN", "program": "dft", "energy_above_hull_meV_per_atom": 12, "magnetic_order": "none"}, "notes_on_the_results": {"notes": ["By Löwdin's projections, Ge1's p orbital along the axis of Vzz holds 0.88 electrons, and the two across it 1.03 each on average; Ge2's p orbital along the axis of Vzz holds 0.91 electrons, and the two across it 1.04 each on average. These counts move charge from anions to cations, so they compare only between sites with like neighbours, and to about 0.03 electron. In our tests an imbalance of under 0.2 electron followed the gradient poorly.", "At Y, Mo1 and Mo2, a coarser mesh of k-points may change the gradient by up to a quarter, or by 0.04 × 10²¹ V/m² where it is small.", "The remaining notes are on the crystal's structure and ground state.", "The crystal lies 12 meV per atom above another structure of this formula, one built by analogy with a form of Lu₂Mo₃Si₄, in space group Pnma."]}, "run_times": {"this_property": ["r²SCAN single point with electric field gradients, 2 runs (18 atoms): 19 s (280 k-points) and 26 s (576 k-points) on 16 vCPUs (AMD EPYC).", "r²SCAN single point (18 atoms, 280 k-points): 37 s on 16 vCPUs (Intel Xeon).", "Together these used 22 vCPU-minutes."]}}